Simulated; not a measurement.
{"fragment": "SiHCl3", "formula": "SiHCl3", "covered_by": "(Cp)*, 6 in the cell, or 4.0 a nm²", "abbreviations": {"Cp": "cyclopentadienyl, C5H5"}, "face": "CoSi₂(111)", "about": "Part of a network of reactions for the thermal atomic layer deposition of CoSi2 on itself. The slab was cut from the crystal at rev-vdW-DF2's lattice (a = 5.349 Å), and is 10.7 Å thick, with its lowest 50% of atoms held and Si outermost. In rev-vdW-DF2 it had the lowest surface energy of 18 endings of 9 low-index faces that aren't polar, each in its smallest cell, at chemical potentials midway between those of the film's equilibria with its two neighbouring solids. In rev-vdW-DF2's tests of this slab with Cl, CO and an adatom, a finer k-mesh than the energies' moved an energy of adsorption by up to 0.02 eV (1.6%), a wider cell (where the site was the same) by 0.01 eV (1.2%), and more held layers by 0.09 eV (7.5%), where the percentages are of those energies' mean size.", "method": "Plane-wave PAW DFT in our DFT code. rev-vdW-DF2 made the structures and vibrations, from starts that learned potentials proposed, and r²SCAN+rVV10, optB88-vdW and RPBE are single points on those structures. optB88-vdW is close kin to rev-vdW-DF2, so their agreement shows little. RPBE has no dispersion, so it binds large fragments too weakly, to the slab and to each other. A star marks what is adsorbed. Energies are electronic, with no zero-point energy unless they say so. PET-MAD ran with D3 dispersion. The slab is Co48Si96, with its lowest 72 atoms held, in a cell of 1.49 nm² by 30 Å, with a dipole correction. Its k-mesh is 2×2 shifted for structures and 3×3 shifted for energies, which are extrapolated from a Gaussian smearing of 0.2 eV. Each energy had a search for lower electronic states. rev-vdW-DF2's also tested for a magnet, and the other methods have spin only where it found one. In a bond or a structure the slab's atoms are marked (s) and the layer's (l), and z is from the slab's highest atom under the layer alone. Atoms count as bonded within 1.22 times the sum of their covalent radii plus 0.1 Å, and hollows of different stacking aren't told apart. Wavenumbers are with the slab held still, so by the reduced mass the stretch of a bond to one of its atoms is too low, by up to about half where that atom is much the lighter. The layer is held still too, so the stretch of a heavy atom's bond to one of its light atoms can be several times too low. The layer's copies are spectators, and whatever the equation names is added to them. Every structure has that same count, which stay whole on the slab but are arranged anew, and its energy is taken against the layer alone, as its own search arranged it, which needn't be the lowest way. What is added can squeeze the spectators into the rest of a small cell, which can cost more than on a wide face at this coverage. Only a metal atom that is added, bare or in a complex, may bond to spectators, and not if one of its ligands is their like. Any other bond to one counts as another species, and so as another step. Whether such a layer would form, or last at a process's temperature, isn't tested here.", "the_layer_alone_in_rev-vdW-DF2": {"copies_by_their_bonds": {"C to 1 Si": 3, "C to 1 Co; C to 1 Si (×2)": 1, "C to 1 Co; C to 1 Co and 1 Si; C to 1 Si": 1, "C to 1 Co and 1 Si (×4); C to 1 Si": 1}}, "known_errors": ["Against 9 binding energies of H, O and small molecules on Ru, Rh and Ir, derived from measurements, the mean absolute error was 0.33 eV (29% of the mean size) in rev-vdW-DF2, 0.49 (43%) in r²SCAN+rVV10, 0.33 (29%) in optB88-vdW and 0.29 (25%) in RPBE. In rev-vdW-DF2, all of them were too strong. RPBE's error is mostly that of NH₃ and two alkanes, which it binds too weakly or not at all. In rev-vdW-DF2, 7 differences between them of over 0.2 eV (0.61 on average) were 25% off, and 100% had the right sign. So rev-vdW-DF2 missed our pass mark (0.2 eV and 25%, with differences under 50% off and 85% right in sign). Trends between faces are barely tested. No measured case had a halogen, a precursor or a large ligand, or was on Mo or a compound.", "That check is of clean faces. Among spectators only two values were checked, water's binding among O on Ru and CO's barrier to burning among O on Rh (with 0.44 of a layer, against the measured 0.5), and the mean absolute error was 0.18 eV (20% of the mean size) in rev-vdW-DF2, 0.33 (37%) in r²SCAN+rVV10, 0.18 (21%) in optB88-vdW and 0.27 (30%) in RPBE. These are too few for a pass.", "A lower arrangement may exist. A fragment that is no step's reactant has seldom had such a start.", "Of 161 random states and tops on covered faces, a search twice as long from another seed found one lower by over 0.1 eV for 29 (18%), by 1.12 eV at most, and only a higher one for 25. It found one for 1 of the 2 that had none.", "In 14 random cases with no spin in the narrower cells, VASP's r²SCAN+rVV10 gave the saddles' heights over their two ends within 0.008 eV of this program's on average (1.0% of their mean size), and 0.04 eV at worst."], "search": "The learned potential PET-MAD relaxed 56 starts, and then 32 changes to the lowest. The starts brought the free molecule down onto the layer or into a hole in it, or took its poses from the clean face, so a lower form may lie behind a barrier. Another learned potential relaxed the lowest again. DFT relaxed 4 of the proposed structures.", "reaction": "SiHCl3(g) → SiHCl3*", "its_energy_eV": {"covered": {"rev-vdW-DF2": -0.44, "r²SCAN+rVV10": -0.46, "optB88-vdW": -0.6, "RPBE": 0.27, "range": "0.87 eV, 197% of their mean size (0.16 eV without RPBE)", "signs": "differ, but only by RPBE's"}, "clean": {"rev-vdW-DF2": -0.39, "r²SCAN+rVV10": -0.41, "optB88-vdW": -0.5, "RPBE": 0.22}}, "rise_from_the_clean_face_eV": {"rev-vdW-DF2": -0.05, "r²SCAN+rVV10": -0.06, "optB88-vdW": -0.1, "RPBE": 0.04, "range": "0.14 eV, of values near zero (0.05 eV without RPBE)", "signs": "differ, but only by RPBE's"}, "in_rev-vdW-DF2": {"bonded": "it lies clear of the slab", "bonded_on_the_clean_face": "no bond to the slab", "bonds_to_the_slab_Å": "none, and the nearest contact is 4.62 Å", "own_bonds_Å": {"Cl1–Si2": 2.04, "Si2–H3": 1.47, "Si2–Cl4": 2.05, "Si2–Cl5": 2.06}, "bader_charge_e": -0.01, "bader_charges_e": {"Cl1": -0.73, "Si2": 2.79, "H3": -0.61, "Cl4": -0.73, "Cl5": -0.73}, "work_function_eV": {"the_layer_alone": 4.06, "with_it": 4.17}, "wavenumbers_cm-1": "12 20 28 39 46 52 165 169 237 461 556 572 759 777 2264", "to_the_nearest_spectators_Å": ["H3–H(l) 2.38", "H3–C(l) 2.78", "Cl5–H(l) 2.94"], "structure_Å": "Cl1 0.00 0.00 7.00; Si2 -0.48 0.64 5.12; H3 0.04 -0.31 4.12; Cl4 0.34 2.49 4.80; Cl5 -2.52 0.76 4.94; H(l) -1.20 -2.14 3.22; C(l) 2.29 -0.07 2.50; H(l) -3.36 1.71 2.29"}, "notes": ["Some of the clean face's values are from a cell of another width."], "run_times": ["a search for a fragment's layers with the learned potential PET-MAD (244 atoms): 6,794 s on 16 vCPUs (AMD EPYC).", "anneals by molecular dynamics, and relaxations with a learned potential, and not DFT (204 atoms): 115 s on one shared H100.", "relaxations with a learned potential, and not DFT, 2 runs (204 to 209 atoms): 2 to 3 s each on one shared H100.", "rev-vdW-DF2 relaxation of a slab in our DFT code, 8 runs (204 to 209 atoms): 220 to 1,401 s each on 16 vCPUs (AMD EPYC, Intel Xeon).", "rev-vdW-DF2 single point on a slab in our DFT code, with a search for lower electronic states, 2 runs (204 to 209 atoms): 369 to 642 s each on 32 vCPUs (AMD EPYC).", "a search for a fragment's poses with the learned potential PET-MAD (149 atoms): 707 s on 16 vCPUs (AMD EPYC).", "a search for a fragment's poses among spectators with the learned potential PET-MAD (209 atoms): 979 s on 16 vCPUs (AMD EPYC).", "r²SCAN+rVV10 single point on a slab in our DFT code, with a search for lower electronic states, 2 runs (204 to 209 atoms): 197 to 235 s each on 32 vCPUs (AMD EPYC).", "optB88-vdW single point on a slab in our DFT code, with a search for lower electronic states, 2 runs (204 to 209 atoms): 70 to 81 s each on 32 vCPUs (AMD EPYC).", "RPBE single point on a slab in our DFT code, with a search for lower electronic states, 2 runs (204 to 209 atoms): 42 to 59 s each on 32 vCPUs (AMD EPYC).", "rev-vdW-DF2 single point on a slab in our DFT code, with a search for lower electronic states (204 atoms): 80 s on 16 vCPUs (AMD EPYC).", "rev-vdW-DF2 force constants of an adsorbate by finite differences in our DFT code (209 atoms): 807 s on 16 vCPUs (AMD EPYC)."]}